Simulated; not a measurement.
{"formula": "Na3PdRh3S8", "space_group": "R-3m", "property": "Bader charges", "method": {"name": "r²SCAN, with Bader's analysis of the density", "program": "our DFT code", "known_error": "In our tests on over 100 crystals, our DFT code's and VASP's mean charges of an element differed by 0.01 e in the median, and by about 0.3 e at most, in perchlorates, where our DFT code's match a calculation with all the electrons."}, "notes": ["Sites are numbered by element in the order of the structure's list, and are given only where an element's atoms differ by 0.05 e or more.", "A Bader charge is not an oxidation state: in a salt it's usually smaller, and in an alloy it also counts how the atoms share the space.", "Our own script averages the atoms' charges, and gives any maximum of the density on a bond between two like atoms of a non-metal or metalloid to those atoms."], "values": {"mean_charges_e": {"Na": 0.86, "Pd": 0.57, "Rh": 0.64, "S": -0.63}, "charges_of_unlike_sites_e": {"S1": -0.72, "S2": -0.6}, "mean_basin_volumes_Å3": {"Na": 9.3, "Pd": 14.2, "Rh": 14.2, "S": 24.6}}, "structure": {"cell": {"a": 7.152, "c": 19.127}, "sites": [["Na", "9d", 0.5, 0, 0.5], ["Pd", "3a", 0, 0, 0], ["Rh", "9e", 0.5, 0, 0], ["S", "6c", 0, 0, 0.2698], ["S", "18h", 0.1655, 0.8345, 0.6032]], "relaxed_in": "r²SCAN", "starting_structure": "a calculated one from the Alexandria database"}, "ground_state": {"method": "r²SCAN", "program": "our DFT code", "energy_above_hull_meV_per_atom": 11, "magnetic_order": "none"}, "notes_on_the_results": {"notes": ["The remaining notes are on the crystal's structure and ground state.", "At its size, the gap in r²SCAN is typically 20 to 40% too narrow, by our tests, and can be under half the real one."]}, "run_times": {"this_property": ["Our DFT code, r²SCAN single point with Bader charges (15 atoms, 162 k-points): 29 s on 4 vCPUs (Intel Xeon)."]}}